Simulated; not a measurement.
{"material": "amorphous SiO₂/largely crystalline HfO₂ with an oxide layer of 50% Tm and 50% Zr", "family": "dipole layers between amorphous silica and largely crystalline hafnia", "design": {"dopant": "Tm", "codopant": "Zr", "share": 50}, "added_cations_1e14_per_cm2": {"Tm": 3.63, "Zr": 3.63}, "method": "Learned potentials made this structure. NEP89 quenched the two films, and PET-MAD relaxed them, and then, with every mass set to 25 u, melted the middle of the stack at 5000 K, held it at 3200 K for 4.5 ps, cooled it to 1400 K in 9 ps and then to 100 K, and relaxed it. r²SCAN in our DFT code at 500 eV (PAW, Γ point, dipole correction) then relaxed it for up to 12 steps, towards 0.12 eV/Å. Atoms tagged 0 stayed where the potentials put them, and those tagged 2 moved as one body. The undoped stacks' and crystalline oxides' values were calculated beforehand in our DFT code, with the same PAW files. A threshold shift is the vacuum step of a blank, which is the same stack with a layer of HfO₂, less this stack's. The learned potential is poor for open 4f shells, so it melted Lu in place of Tm, and only the DFT relaxation tells the two apart. There Tm is trivalent, with its 4f electrons held in the core, so their levels are left out of the gap.", "check_against_measurements": "This method missed its check: for six elements, differences between mean shifts were 0.32 V off, where 0.25 was allowed and predicting no change gives 0.44. That supports a large change's direction, and not its size. The other quantities are unchecked. No measured shift was compared for Tm. No measured shift was compared for Zr.", "limits": "There is no silicon channel, gate metal or fixed charge, and the layer was put at the interface by hand. The potentials have no explicit long-range electrostatics. PET-MAD's energies favour large dipoles more than r²SCAN's do, so it probably exaggerates differences between layers. The slab's free faces can set its gap. The melt's height is fixed by an assumed volume for each oxide, which the added thickness mostly repeats.", "note": "This is one small glass. Its step scatters from glass to glass by 0.6 to 1.2 V, depending on the layer, so only the mean of many is a prediction. A state's shares are as our DFT code divides it among the atoms, and another division would give other shares.", "caution": "Some of these results are doubtful; see the notes after them.", "zero_of_the_shifts": "The blank only adds HfO₂ to HfO₂, which should shift nothing, yet its vacuum step lies 0.26 ± 0.05 V from that of the stack with no layer, for an unknown cause. So the zero of these shifts is unsure by about that much, and those from the blank were mostly more negative than the measured ones. This layer's mean shift is negative from the blank and positive from the stack with no layer, so the calculation doesn't show which way it moves a threshold.", "threshold_shift_of_all_cells_V": {"mean": -0.135, "standard_error": 0.071, "cells": 128, "mean_from_the_stack_with_no_layer": 0.13}, "r2SCAN": {"vacuum_step_hafnia_less_silica_eV": -0.297, "slab_gap_eV": 3.765, "highest_filled_state_shares": {"O": 0.95, "Si": 0.0, "Hf": 0.05, "Tm": 0.0, "Zr": 0.0}, "lowest_empty_state_shares": {"O": 0.35, "Si": 0.01, "Hf": 0.04, "Tm": 0.01, "Zr": 0.59}, "threshold_shift_V": -0.25, "largest_force_left_eV_per_angstrom": 1.149, "dopants": {"Tm": {"effective_coordination_number": 5.17, "oxygen_bond_angstrom": 2.217, "share_of_its_oxygens_on_Si": 0.69, "share_of_its_oxygens_on_Hf": 0.25}, "Zr": {"effective_coordination_number": 4.95, "oxygen_bond_angstrom": 2.068, "share_of_its_oxygens_on_Si": 0.33, "share_of_its_oxygens_on_Hf": 0.72}}, "Si_O_Si_bridges": 37, "oxygens_on_one_Si": 22, "O_O_bonds": 0}, "structure_from_the_learned_potentials": {"cell_angstrom": [10.5, 10.5, 29.0], "elements": "O O Si Si O O O O O Si O O O Si Si Si O O Si O Si O O Si O Si O Si O O O O O O O Si Si O Si O Si Si Si O O O Si Si O Si O O O O Si O O Si O O O O O O Si O O O O O Si O Hf O O O O Hf Hf Hf O O O O O Hf O Hf O Hf O O O O Hf Hf O O Hf O O O Hf Hf Hf O O O O Hf O O Hf O O Hf Hf O O O O O O O O Hf O Hf O O O O Hf O O O Hf Hf O Hf O O Hf O O O O O Tm O O Zr O O Zr Zr Zr O O Tm O O Tm O O Tm", "tags": "0101110001010011111010110011101101100000001000010100000110111011010100112212122211112121211122221212111212221122211211221221111211121221222112121111111111111111111111", "positions_angstrom": [[4.548, 9.423, 6.161], [9.856, 3.382, 9.298], [1.286, 8.733, 8.77], [0.196, 1.977, 9.712], [9.273, 3.797, 19.254], [3.727, 2.063, 10.795], [8.358, 1.677, 8.332], [8.595, 7.397, 7.625], [8.01, 4.345, 7.437], [3.973, 5.315, 9.753], [7.079, 8.586, 5.672], [0.01, 2.349, 14.13], [4.397, 6.359, 8.548], [4.321, 5.8, 7.052], [2.657, 10.397, 13.717], [3.281, 7.773, 17.574], [8.975, 8.72, 9.987], [6.891, 6.192, 11.78], [8.966, 7.338, 15.415], [0.946, 1.65, 8.314], [9.356, 7.371, 9.09], [2.76, 8.645, 8.083], [5.954, 1.475, 9.564], [2.511, 2.379, 11.787], [8.089, 6.135, 5.446], [7.242, 4.876, 6.092], [9.514, 8.659, 18.782], [4.615, 2.422, 9.517], [10.496, 5.551, 17.782], [6.336, 0.711, 5.19], [2.614, 6.21, 14.528], [5.236, 4.488, 16.024], [6.229, 2.314, 7.229], [4.987, 5.868, 13.658], [2.414, 4.953, 9.736], [0.662, 1.818, 6.703], [0.393, 9.435, 6.096], [3.767, 2.085, 8.164], [6.037, 2.273, 5.631], [2.039, 2.406, 6.127], [8.977, 3.139, 7.901], [6.831, 1.205, 8.23], [1.124, 8.539, 11.804], [0.237, 0.528, 5.797], [6.647, 10.227, 7.609], [4.456, 2.57, 5.491], [3.451, 2.866, 6.746], [9.201, 9.962, 11.073], [1.895, 8.942, 5.654], [9.614, 3.687, 14.078], [9.952, 2.892, 6.618], [6.951, 3.549, 5.12], [3.434, 4.455, 7.028], [9.718, 8.455, 5.502], [8.378, 7.651, 6.038], [4.946, 4.002, 9.549], [2.579, 3.743, 12.638], [3.227, 8.516, 6.509], [2.208, 8.924, 12.993], [9.756, 4.574, 12.694], [5.072, 2.954, 13.838], [3.613, 6.975, 6.182], [2.363, 1.029, 12.626], [4.304, 5.994, 11.157], [6.135, 9.835, 6.111], [9.192, 6.071, 10.039], [0.512, 7.299, 8.947], [7.97, 10.318, 11.993], [0.296, 9.447, 7.709], [5.799, 5.492, 6.486], [5.417, 6.538, 12.19], [1.536, 9.18, 10.322], [1.444, 0.18, 22.35], [5.279, 8.934, 21.871], [10.425, 2.793, 17.24], [0.076, 0.183, 23.823], [4.878, 7.561, 18.115], [9.281, 1.929, 23.451], [1.443, 7.18, 22.349], [9.281, 8.928, 23.453], [1.837, 0.255, 15.036], [4.103, 10.078, 19.562], [6.477, 7.296, 20.25], [6.687, 9.956, 17.865], [5.324, 7.183, 23.829], [8.833, 10.026, 17.568], [8.136, 0.179, 23.879], [5.84, 5.439, 19.684], [2.556, 1.93, 22.067], [0.193, 5.234, 19.753], [1.033, 7.063, 20.242], [0.354, 0.291, 17.768], [0.076, 7.182, 23.824], [8.136, 3.68, 23.878], [4.028, 8.928, 23.454], [6.692, 7.18, 22.355], [8.604, 7.728, 13.863], [0.028, 5.435, 21.866], [1.288, 5.715, 16.016], [7.804, 1.93, 22.067], [2.571, 3.851, 15.885], [8.882, 1.081, 19.078], [8.919, 4.291, 17.193], [1.443, 3.68, 22.35], [5.818, 9.113, 19.554], [8.135, 7.179, 23.88], [5.324, 0.182, 23.828], [7.805, 5.431, 22.066], [2.652, 6.319, 17.326], [0.752, 8.981, 19.588], [7.806, 8.929, 22.067], [5.324, 3.682, 23.83], [4.028, 5.429, 23.456], [1.289, 3.673, 20.17], [7.405, 2.796, 17.278], [4.029, 1.928, 23.456], [3.737, 4.341, 14.206], [6.669, 0.27, 20.294], [0.029, 8.934, 21.867], [5.278, 5.434, 21.872], [4.363, 4.732, 18.68], [0.076, 3.681, 23.822], [2.883, 3.68, 23.878], [9.307, 0.35, 15.647], [5.687, 7.853, 15.415], [0.236, 1.974, 19.103], [5.028, 2.135, 18.93], [6.693, 0.179, 22.356], [7.154, 5.505, 18.142], [2.462, 2.14, 18.433], [10.288, 9.4, 12.193], [2.884, 0.179, 23.878], [3.88, 3.242, 17.412], [0.028, 1.934, 21.865], [2.557, 8.93, 22.063], [3.422, 8.616, 16.193], [9.28, 5.43, 23.452], [6.692, 3.68, 22.355], [5.277, 1.935, 21.872], [6.361, 2.514, 15.239], [1.42, 0.386, 20.228], [2.883, 7.179, 23.877], [0.447, 1.356, 15.847], [2.556, 5.43, 22.065], [5.031, 8.064, 12.536], [8.082, 3.362, 14.556], [8.078, 6.004, 15.875], [10.161, 4.563, 15.372], [5.15, 10.11, 16.15], [4.146, 9.989, 14.156], [6.705, 3.74, 20.273], [6.113, 6.238, 16.522], [0.737, 6.973, 11.784], [0.054, 7.227, 15.578], [3.976, 7.801, 14.232], [3.544, 1.353, 19.973], [7.099, 2.064, 19.221], [2.299, 8.614, 18.506], [6.662, 0.551, 14.94], [8.832, 6.447, 12.187], [4.764, 1.748, 16.377], [8.311, 8.591, 16.19], [0.652, 5.054, 10.736], [1.141, 2.628, 10.865], [9.89, 0.737, 10.312], [8.174, 9.896, 14.061]]}, "structure_after_r2SCAN": {"cell_angstrom": [10.5, 10.5, 29.0], "elements": "O O Si Si O O O O O Si O O O Si Si Si O O Si O Si O O Si O Si O Si O O O O O O O Si Si O Si O Si Si Si O O O Si Si O Si O O O O Si O O Si O O O O O O Si O O O O O Si O Hf O O O O Hf Hf Hf O O O O O Hf O Hf O Hf O O O O Hf Hf O O Hf O O O Hf Hf Hf O O O O Hf O O Hf O O Hf Hf O O O O O O O O Hf O Hf O O O O Hf O O O Hf Hf O Hf O O Hf O O O O O Tm O O Zr O O Zr Zr Zr O O Tm O O Tm O O Tm", "tags": "0101110001010011111010110011101101100000001000010100000110111011010100112212122211112121211122221212111212221122211211221221111211121221222112121111111111111111111111", "positions_angstrom": [[4.548, 9.423, 6.161], [9.839, 3.4, 9.273], [1.286, 8.733, 8.77], [0.155, 1.985, 9.689], [8.903, 4.116, 18.758], [3.705, 2.123, 10.804], [8.358, 1.677, 8.332], [8.595, 7.397, 7.625], [8.01, 4.345, 7.437], [3.999, 5.319, 9.768], [7.079, 8.586, 5.672], [-0.21, 2.338, 13.853], [4.397, 6.359, 8.548], [4.321, 5.8, 7.052], [2.416, 10.596, 13.604], [2.887, 8.105, 17.4], [8.96, 8.722, 9.976], [6.871, 6.623, 11.434], [8.973, 7.539, 15.145], [0.946, 1.65, 8.314], [9.353, 7.389, 9.068], [2.76, 8.645, 8.083], [5.945, 1.48, 9.559], [2.448, 2.541, 11.71], [8.089, 6.135, 5.446], [7.242, 4.876, 6.092], [9.009, 8.989, 18.677], [4.613, 2.433, 9.52], [10.205, 5.813, 17.27], [6.336, 0.711, 5.19], [2.679, 6.589, 14.175], [5.042, 4.902, 15.714], [6.229, 2.314, 7.229], [5.249, 6.345, 13.618], [2.444, 4.989, 9.71], [0.662, 1.818, 6.703], [0.393, 9.435, 6.096], [3.767, 2.085, 8.164], [6.037, 2.273, 5.631], [2.039, 2.406, 6.127], [8.977, 3.139, 7.901], [6.831, 1.205, 8.23], [1.029, 8.601, 11.753], [0.237, 0.528, 5.797], [6.647, 10.227, 7.609], [4.456, 2.57, 5.491], [3.451, 2.866, 6.746], [9.11, 9.997, 11.062], [1.895, 8.942, 5.654], [9.562, 3.763, 13.809], [9.952, 2.892, 6.618], [6.951, 3.549, 5.12], [3.434, 4.455, 7.028], [9.718, 8.455, 5.502], [8.378, 7.651, 6.038], [4.967, 4.011, 9.532], [2.466, 3.945, 12.481], [3.227, 8.516, 6.509], [2.098, 9.089, 12.909], [9.578, 4.578, 12.391], [5.131, 3.422, 13.468], [3.613, 6.975, 6.182], [2.113, 1.227, 12.548], [4.317, 5.904, 11.252], [6.135, 9.835, 6.111], [9.179, 6.058, 9.948], [0.512, 7.299, 8.947], [7.818, 10.326, 11.902], [0.296, 9.447, 7.709], [5.799, 5.492, 6.486], [5.43, 6.851, 11.995], [1.514, 9.223, 10.297], [1.04, 0.792, 21.915], [4.874, 9.546, 21.436], [10.176, 2.912, 16.778], [-0.329, 0.795, 23.388], [4.269, 7.972, 18.3], [8.877, 2.541, 23.015], [1.039, 7.792, 21.914], [8.877, 9.54, 23.018], [1.629, 0.335, 14.966], [3.733, 10.658, 18.832], [6.241, 7.858, 19.879], [6.307, 10.162, 17.527], [4.92, 7.794, 23.394], [8.354, 10.215, 17.351], [7.731, 0.791, 23.443], [5.341, 6.136, 19.173], [2.152, 2.542, 21.631], [-0.222, 5.817, 19.281], [0.681, 7.582, 19.799], [-0.088, 0.453, 17.515], [-0.328, 7.794, 23.388], [7.731, 4.292, 23.442], [3.624, 9.54, 23.019], [6.288, 7.792, 21.92], [8.401, 7.889, 13.657], [-0.376, 6.047, 21.43], [1.24, 6.015, 15.585], [7.4, 2.542, 21.631], [2.474, 4.301, 15.441], [8.541, 1.491, 18.739], [8.836, 4.405, 16.592], [1.039, 4.292, 21.914], [5.389, 9.597, 19.269], [7.731, 7.791, 23.444], [4.92, 0.793, 23.392], [7.4, 6.043, 21.63], [2.251, 6.658, 17.117], [0.332, 9.539, 19.184], [7.402, 9.541, 21.632], [4.92, 4.293, 23.394], [3.624, 6.041, 23.02], [0.832, 4.261, 19.74], [7.088, 3.232, 16.967], [3.624, 2.54, 23.02], [3.766, 4.755, 13.896], [6.207, 0.873, 19.871], [-0.375, 9.546, 21.431], [4.874, 6.046, 21.436], [3.814, 5.134, 18.528], [-0.329, 4.293, 23.386], [2.479, 4.292, 23.442], [8.832, 0.309, 15.312], [5.72, 8.526, 15.058], [-0.114, 2.433, 18.805], [4.789, 2.709, 18.531], [6.289, 0.791, 21.92], [6.547, 6.19, 17.578], [2.162, 2.659, 18.114], [10.205, 9.438, 12.134], [2.479, 0.791, 23.442], [3.576, 3.783, 17.12], [-0.376, 2.546, 21.429], [2.153, 9.542, 21.628], [3.336, 8.755, 15.955], [8.876, 6.041, 23.016], [6.288, 4.292, 21.92], [4.873, 2.547, 21.436], [6.122, 2.86, 15.076], [1.044, 0.935, 19.83], [2.478, 7.791, 23.441], [0.003, 1.262, 15.572], [2.152, 6.042, 21.629], [4.86, 8.34, 12.157], [8.114, 3.58, 14.619], [8.17, 6.074, 15.366], [10.279, 4.745, 14.906], [4.661, 10.61, 16.087], [3.961, 10.342, 13.959], [6.34, 4.454, 19.828], [6.237, 6.624, 15.7], [0.665, 7.032, 11.738], [0.056, 7.561, 15.086], [3.944, 8.209, 13.975], [3.339, 1.892, 19.567], [6.886, 2.721, 18.942], [1.777, 9.092, 17.993], [6.267, 0.922, 14.874], [8.817, 6.589, 12.034], [4.41, 2.241, 16.041], [8.127, 8.498, 16.139], [0.627, 5.063, 10.651], [1.117, 2.724, 10.751], [9.831, 0.777, 10.322], [7.332, 9.819, 13.958]]}, "notes_on_the_results": {"known_limit": "Where our DFT code holds a lanthanide's 4f shell in the core, it uses pslibrary's PAW files with an added f projector. That projector was set by agreement with VASP, so a repeat in VASP isn't wholly independent. "}, "run_times": ["melt and quench of 2 cells with the learned potential PET-MAD, 64 runs (166 atoms): 2,627 to 6,850 s each on 4 vCPUs (AMD EPYC, Intel Xeon).", "r²SCAN relaxation in our DFT code, 128 runs (166 atoms): 137 to 1,995 s each on 16 vCPUs (AMD EPYC, Intel Xeon).", "HSE06 single point in our DFT code, 4 runs (166 atoms): 693 to 1,357 s each on 16 vCPUs (AMD EPYC, Intel Xeon)."]}